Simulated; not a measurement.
{"material": "amorphous Al₆₀P₂₈B₁₂ oxide", "family": "silicate glasses and oxynitrides", "design": {"base": "Al", "second": "P", "second_percent": 28, "third": "B", "third_percent": 12, "fourth": null, "fourth_percent": 0, "nitrogen": 0}, "nominal_atomic_percent": {"Al": 21.58, "B": 4.32, "O": 64.03, "P": 10.07}, "method": "One cell of this glass, which learned potentials quenched from the melt and DFT then relaxed. One cell's values scatter about the glass's. Springs kept the hot anions from pairing. So fast a quench leaves more disorder than a real glass has, and the composition may really crystallise or unmix. VASP then calculated the cells in r²SCAN+rVV10 at one k-point, without spin. A cell counts as relaxed if no force is over 0.15 eV/Å. A learned potential proposes how the ions follow a strain or a field, and directions in which it slides are pinned. That can leave one cell's modulus a fifth too high. The moduli are Voigt's averages, an upper bound. Neighbours are counted within 1.32 times the cation's usual distance to its three nearest anions, and their means are over the cations. The mean bond length averages each kind of bond's median. The formation energy is from the elements' crystals and molecules, whose runs had their own cutoff and k-meshes, with no correction. The electrons' responses are plain r²SCAN's. The spectrum is of independent electrons on a finer mesh, with the empty bands raised by HSE06's shift. Tauc's line is fitted where α is 30,000 to 200,000 per cm, and no gap is given where it ends well below the cells' lowest transitions. The index is at 633 nm, from ε∞ in a finite field, with that spectrum's dispersion.", "check_against_measurements": {"summary": "Against measurements on dense films and bulk glasses of oxides and oxynitrides, this method's mean error, and its root-mean-square error in a change, were: density 1% low and 5% (45 cases); Young's modulus 18% low and 21% (29 cases); index 1% high and 3% (34 cases); dielectric constant κ 3% low and 37% (76 cases); Tauc gap 13% low and 23% (31 cases, and 1 with no value). Over amorphous materials of all sorts, they were 1% high and 2% for 50 bond lengths, and 1% high and 13% for 53 coordination numbers. No formation energy or thermal conductivity was compared.", "properties": {"density": {"bar": "met", "least_change_taken_as_resolved": "12%"}, "Young's modulus": {"bar": "missed, with an error in a change of 21% (23% among films), against a bar of 11% and 64% for predicting no change", "least_change_taken_as_resolved": "26%"}, "refractive index": {"bar": "missed, with an error in a change of 4.1% among films, against a bar of 3.5% and 19% for predicting no change", "least_change_taken_as_resolved": "7%"}, "dielectric constant κ": {"bar": "missed, with an error in a change of 37% (45% among films), against a bar of 15% and 90% for predicting no change", "least_change_taken_as_resolved": "57%"}, "Tauc gap": {"bar": "missed, with an error in a change of 23%, against a bar of 9% and 39% for predicting no change", "least_change_taken_as_resolved": "26%"}, "mean bond length": {"bar": "missed, with an error in a change of 2.7% among films, against a bar of 2% and 22% for predicting no change", "least_change_taken_as_resolved": "4%"}, "mean coordination number": {"bar": "missed, with an error in a change of 13% (15% among films), against a bar of 10% and 69% for predicting no change", "least_change_taken_as_resolved": "17%"}}}, "atoms_in_the_cell": {"Al": 22, "B": 4, "O": 64, "P": 10}, "density_g_per_cm3": 2.76, "youngs_modulus_gpa": 89.944, "mean_coordination": 4.222, "mean_bond_length_angstrom": 1.691, "formation_energy_ev_per_atom": -2.918, "static_dielectric_constant": 6.273, "refractive_index": 1.572, "tauc_gap_ev": 6.958, "bulk_modulus_gpa": 66.934, "shear_modulus_gpa": 35.243, "electronic_dielectric_constant": 2.444, "hse06_gap_between_levels_at_gamma_ev": 6.419, "failures": [], "structure_from_the_learned_potential": {"cubic_cell_side_angstrom": 10.568, "positions_angstrom": {"Al": [[9.509, 0.524, 8.821], [5.04, 0.722, 8.487], [7.244, 5.212, 10.258], [7.896, 4.199, 2.661], [8.422, 7.151, 1.545], [2.658, 2.278, 2.586], [9.518, 9.027, 4.311], [4.545, 2.864, 10.086], [6.956, 3.312, 5.864], [5.355, 6.056, 6.148], [2.266, 8.452, 9.345], [2.959, 7.029, 3.363], [5.744, 6.142, 2.994], [0.392, 3.49, 2.071], [3.975, 0.084, 0.738], [0.468, 7.639, 7.014], [9.653, 3.852, 4.769], [3.076, 5.002, 1.059], [3.958, 3.513, 5.268], [4.748, 8.775, 5.001], [0.234, 0.484, 2.304], [1.57, 9.341, 4.732]], "B": [[8.32, 9.955, 2.017], [6.237, 8.788, 7.542], [4.879, 3.561, 2.518], [6.289, 3.3, 8.462]], "O": [[1.088, 6.037, 6.646], [6.419, 7.542, 1.923], [7.17, 1.536, 5.894], [8.705, 4.316, 9.805], [8.917, 9.54, 9.441], [8.712, 1.793, 9.716], [6.195, 3.739, 9.782], [7.863, 3.627, 4.408], [3.311, 0.795, 2.114], [0.917, 8.129, 10.443], [5.457, 4.215, 5.666], [5.703, 9.26, 3.565], [4.983, 1.06, 10.246], [4.909, 6.779, 4.502], [10.181, 6.872, 1.636], [4.048, 3.067, 3.533], [9.014, 0.395, 7.176], [5.151, 2.492, 8.238], [1.623, 5.873, 0.567], [7.507, 6.115, 3.696], [4.006, 6.025, 2.243], [9.636, 7.51, 8.095], [3.487, 0.419, 7.727], [4.71, 9.148, 1.213], [0.912, 1.975, 2.94], [8.781, 0.01, 4.75], [0.895, 0.532, 0.686], [1.933, 7.789, 2.109], [7.712, 5.521, 1.374], [0.24, 8.457, 5.473], [8.691, 8.722, 2.571], [10.39, 3.042, 0.495], [4.621, 5.824, 7.763], [2.727, 10.123, 10.032], [1.738, 8.491, 7.762], [5.844, 6.278, 9.903], [0.459, 9.762, 3.436], [1.678, 6.131, 4.158], [5.485, 8.163, 6.553], [2.093, 3.856, 1.966], [2.598, 2.056, 10.05], [8.35, 7.924, 5.119], [3.057, 4.898, 5.738], [4.443, 10.476, 5.497], [9.364, 5.599, 5.317], [3.633, 7.328, 9.571], [7.21, 3.626, 7.585], [0.843, 4.0, 5.147], [6.065, 10.017, 8.03], [4.403, 3.358, 1.258], [9.103, 0.428, 1.915], [5.959, 4.325, 2.785], [3.07, 8.486, 4.398], [9.714, 4.204, 2.988], [3.332, 2.104, 5.941], [7.264, 8.03, 8.12], [0.726, 0.739, 8.834], [8.29, 7.284, 10.239], [7.991, 2.969, 1.273], [1.944, 0.127, 5.742], [3.771, 4.828, 9.914], [6.994, 9.985, 1.538], [9.587, 2.252, 5.64], [7.116, 6.047, 6.196]], "P": [[4.478, 6.098, 9.246], [8.92, 3.024, 0.045], [3.301, 0.608, 6.221], [8.112, 6.428, 5.116], [5.926, 8.999, 2.1], [0.992, 7.172, 1.07], [8.64, 1.063, 5.846], [8.567, 8.132, 8.971], [1.597, 5.286, 5.435], [1.693, 0.833, 10.004]]}}, "structure_relaxed_by_dft": {"cubic_cell_side_angstrom": 10.584, "positions_angstrom": {"Al": [[9.524, 0.534, 8.839], [5.035, 0.722, 8.499], [7.247, 5.213, 10.284], [7.905, 4.214, 2.665], [8.444, 7.166, 1.527], [2.664, 2.289, 2.607], [9.533, 9.035, 4.324], [4.539, 2.87, 10.094], [6.964, 3.325, 5.87], [5.366, 6.077, 6.16], [2.287, 8.473, 9.367], [2.966, 7.025, 3.374], [5.756, 6.153, 2.996], [0.394, 3.49, 2.08], [3.986, 0.09, 0.746], [0.48, 7.654, 7.037], [9.663, 3.853, 4.771], [3.082, 5.007, 1.055], [3.964, 3.521, 5.281], [4.747, 8.773, 5.009], [0.241, 0.483, 2.312], [1.567, 9.344, 4.742]], "B": [[8.339, 9.967, 2.027], [6.247, 8.798, 7.548], [4.883, 3.582, 2.514], [6.303, 3.303, 8.474]], "O": [[1.077, 6.05, 6.649], [6.424, 7.555, 1.929], [7.185, 1.548, 5.896], [8.707, 4.322, 9.821], [8.937, 9.56, 9.44], [8.734, 1.802, 9.74], [6.2, 3.743, 9.799], [7.865, 3.639, 4.412], [3.338, 0.817, 2.123], [0.944, 8.151, 10.472], [5.462, 4.229, 5.679], [5.695, 9.262, 3.573], [4.981, 1.064, 10.257], [4.908, 6.784, 4.504], [10.201, 6.875, 1.608], [4.046, 3.104, 3.535], [9.021, 0.433, 7.195], [5.159, 2.494, 8.245], [1.64, 5.887, 0.553], [7.518, 6.115, 3.698], [4.01, 6.033, 2.242], [9.662, 7.531, 8.114], [3.479, 0.441, 7.732], [4.717, 9.17, 1.223], [0.916, 1.978, 2.947], [8.781, 10.571, 4.783], [0.917, 0.548, 0.704], [1.924, 7.776, 2.131], [7.723, 5.538, 1.373], [0.239, 8.466, 5.491], [8.713, 8.725, 2.571], [10.396, 3.057, 0.506], [4.635, 5.848, 7.775], [2.736, 10.147, 10.056], [1.759, 8.501, 7.78], [5.859, 6.282, 9.907], [0.457, 9.78, 3.452], [1.693, 6.118, 4.173], [5.5, 8.159, 6.553], [2.092, 3.858, 1.957], [2.598, 2.068, 10.054], [8.372, 7.92, 5.116], [3.045, 4.887, 5.773], [4.442, 10.464, 5.519], [9.369, 5.595, 5.322], [3.648, 7.341, 9.581], [7.22, 3.632, 7.59], [0.831, 4.007, 5.165], [6.047, 10.023, 8.039], [4.405, 3.378, 1.249], [9.126, 0.426, 1.929], [5.97, 4.339, 2.782], [3.066, 8.486, 4.408], [9.728, 4.206, 2.991], [3.355, 2.084, 5.909], [7.294, 8.052, 8.118], [0.721, 0.734, 8.873], [8.299, 7.313, 10.248], [7.997, 2.984, 1.273], [1.95, 0.116, 5.746], [3.785, 4.843, 9.923], [7.001, 9.997, 1.565], [9.6, 2.24, 5.61], [7.125, 6.055, 6.19]], "P": [[4.49, 6.112, 9.256], [8.931, 3.034, 0.049], [3.305, 0.599, 6.223], [8.123, 6.429, 5.114], [5.93, 9.008, 2.11], [1.003, 7.176, 1.067], [8.649, 1.064, 5.851], [8.586, 8.151, 8.979], [1.594, 5.284, 5.455], [1.699, 0.839, 10.03]]}}, "run_times": ["melt and quench on the learned potential PET-MAD-S 1.6 (with VASP's single points, to correct its pressure), 6 runs (100 atoms): 6,182 to 11,534 s each on 4 vCPUs (AMD EPYC).", "r²SCAN+rVV10 relaxation in VASP, 6 runs (100 atoms): 231 to 544 s each on 16 vCPUs (AMD EPYC, Intel Xeon).", "r²SCAN response to a field in VASP, 4 runs (100 atoms): 607 to 1,671 s each on 16 vCPUs (AMD EPYC, Intel Xeon).", "r²SCAN+rVV10 force constants in VASP, 4 runs (100 atoms): 357 to 734 s each on 16 vCPUs (AMD EPYC, Intel Xeon).", "r²SCAN+rVV10 elastic constants in VASP, 6 runs (100 atoms): 595 to 1,905 s each on 16 vCPUs (AMD EPYC, Intel Xeon).", "HSE06 levels in VASP, 4 runs (100 atoms): 99 to 149 s each on 16 vCPUs (AMD EPYC, Intel Xeon).", "r²SCAN optical spectrum in VASP, 4 runs (100 atoms): 393 to 550 s each on 16 vCPUs (AMD EPYC, Intel Xeon)."]}